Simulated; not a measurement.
{"formula": "La4Sn2N", "space_group": "P2_1/m", "property": "Mössbauer parameters", "of": {"nucleus": "119Sn"}, "method": {"name": "r²SCAN", "program": "dft", "known_error": "In our tests its isomer shifts missed 27 measured ones by 0.12 mm/s on average, and its splittings were typically a quarter off, and too large for tin(II)."}, "notes": ["The parameters are for atoms at rest. Velocities are for the γ ray of 23.87 keV. The splitting has the sign of eQVzz, for the excited level's tabulated quadrupole moment Q of −132 mb (Stone, IAEA, INDC(NDS)-0833, 2021). A site's number counts its element's sites in the structure's order.", "The hyperfine field rests on the calculated magnetic order, leaves out its orbital and dipolar parts, and isn't given as a value. At Sb in Pd₂MnSb it was 15% too large (Phys. Rev. C 13, OSTI 7362589).", "The isomer shift is against CaSnO₃ or SnO₂, from the density at the nucleus by a straight line that is fitted to the measured shifts of 27 sites. How well it ranks similar crystals hasn't been tested.", "Spin–orbit coupling is left out, which can move the gradients at and beside Sn. In our tests it moved some heavy elements' by next to nothing, and Bi's in Bi₂Se₃ by over half.", "The gradients are those of the magnetic state, whose order, uneven filling of the orbitals or slight distortion can give a site a gradient or an asymmetry that the structure's symmetry forbids.", "Where the asymmetry is near 1, the signs and Vzz's axis say little."], "caution": "The crystal's structure or ground state is in some doubt; see the notes after the results.", "values": {"sites": {"Sn1": {"isomer_shift_mm_per_s": 1.91, "quadrupole_splitting_mm_per_s": -0.96, "Vzz_1e21_V_per_m2": 11.0, "asymmetry": 0.57, "Vzz_axis": "at 58° to its shortest bond (to La)", "contact_hyperfine_field_T": null}, "Sn2": {"isomer_shift_mm_per_s": 1.87, "quadrupole_splitting_mm_per_s": 0.66, "Vzz_1e21_V_per_m2": -7.18, "asymmetry": 0.86, "Vzz_axis": "at 26° to its shortest bond (to La)", "contact_hyperfine_field_T": null}}, "mean_isomer_shift_mm_per_s": 1.89}, "structure": {"cell": {"a": 6.916, "b": 7.048, "c": 9.72, "beta": 110.83}, "sites": [["La", "2e", 0.1806, 0.25, 0.0491], ["La", "2e", 0.7244, 0.25, 0.6533], ["La", "4f", 0.2363, 0.5034, 0.7211], ["Sn", "2e", 0.2321, 0.25, 0.4104], ["Sn", "2e", 0.6591, 0.25, 0.9636], ["N", "2e", 0.0828, 0.25, 0.7907]], "relaxed_in": "r²SCAN", "starting_structure": "a calculated one from the Alexandria database"}, "ground_state": {"method": "r²SCAN", "program": "dft", "energy_above_hull_meV_per_atom": 34, "magnetic_order": "ferromagnetic", "kind_of_order_is_decided_in_this_method": false}, "notes_on_the_results": {"notes": ["At Sn1 the calculation gives a contact hyperfine field of +1.9 T, counted as positive along the crystal's net spin moment.", "At Sn2 the calculation gives a contact hyperfine field of −0.2 T, counted as positive along the crystal's net spin moment.", "By Löwdin's projections, Sn1's valence shell holds 1.46 s and 3.31 p electrons, of which the p orbital along the axis of Vzz holds 1.07 electrons, and the two across it 1.12 each on average; Sn2's valence shell holds 1.42 s and 3.25 p electrons, of which the p orbital along the axis of Vzz holds 1.10 electrons, and the two across it 1.07 each on average. These counts move charge from anions to cations, so they compare only between sites with like neighbours, and to about 0.03 electron. In our tests an imbalance of under 0.2 electron followed the gradient poorly. In a few test crystals an s electron was worth about +3.6 mm/s of shift, and a p electron −0.4.", "The remaining notes are on the crystal's structure and ground state.", "The magnetic order is undecided, since a rougher run with opposed spins, which are slight within the atomic spheres, ended near or below parallel spins and wasn't followed up. DFT often gives a metal weak moments that the real one lacks, so this one's may not be real."]}, "run_times": {"this_property": ["r²SCAN single point with electric field gradients, 2 runs (14 atoms, spin-polarised): 81 s (192 k-points) and 2.5 min (420 k-points) on 16 vCPUs (Intel Xeon).", "r²SCAN single point (14 atoms, 192 k-points, spin-polarised): 2.5 min on 16 vCPUs (Intel Xeon).", "Together these used 1.7 vCPU-hours."]}}